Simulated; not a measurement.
{"formula": "Zn(NO3)2·2H2O", "space_group": "P2_1/c", "property": "electric field gradients and quadrupole couplings", "method": {"name": "r²SCAN+rVV10", "program": "dft", "known_error": "In our tests on 74 crystals, 83 quadrupole couplings of various elements lay typically 10% from the measured ones, and within 25% four times in five, though small ones can be far off."}, "notes": ["The gradients are for atoms at rest. Vzz is the tensor's principal value of largest size. A coupling is the size of eQVzz/h, for the isotope's tabulated quadrupole moment Q (Stone, IAEA, INDC(NDS)-0833, 2021). A site's number counts its element's sites in the structure's order.", "Our tests had no ²H, and no ¹⁴N in a molecule. Where water or a CH₃, NH₃ or NH₄ group turns, a measured coupling is an average, and can be far smaller.", "The remaining notes are on the crystal's structure and ground state.", "The gap in r²SCAN+rVV10 is typically 20 to 30% too narrow, by our tests."], "caution": "Some of these results are doubtful; see the notes after them.", "structure": {"cell": {"a": 5.575, "b": 5.9, "c": 8.422, "beta": 90.69}, "sites": [["Zn", "2a", 0, 0, 0], ["N", "4e", 0.2541, 0.148, 0.3021], ["H", "4e", 0.2054, 0.6665, 0.1079], ["H", "4e", 0.4119, 0.7197, 0.5165], ["O", "4e", 0.0485, 0.111, 0.2423], ["O", "4e", 0.2406, 0.7551, 0.5092], ["O", "4e", 0.266, 0.2365, 0.93], ["O", "4e", 0.4366, 0.0765, 0.2416]], "relaxed_in": "r²SCAN+rVV10", "starting_structure": "a calculated one from the Alexandria database"}, "values": {"sites": {"Zn": {"Vzz_1e21_V_per_m2": -6.1, "asymmetry": 0.1, "isotope": "67Zn", "quadrupole_coupling_size_MHz": 18.0, "highest_NQR_line_MHz": 5.39}, "N": {"Vzz_1e21_V_per_m2": 0.94, "asymmetry": 0.53, "Vzz_axis": "at 88° to its shortest bond (to O)", "isotope": "14N", "quadrupole_coupling_size_MHz": 0.465, "highest_NQR_line_MHz": 0.411}, "H1": {"Vzz_1e21_V_per_m2": 3.79, "asymmetry": 0.1, "isotope": "2H", "quadrupole_coupling_size_MHz": 0.262, "highest_NQR_line_MHz": 0.203}, "H2": {"Vzz_1e21_V_per_m2": 3.54, "asymmetry": 0.12, "isotope": "2H", "quadrupole_coupling_size_MHz": 0.244, "highest_NQR_line_MHz": 0.19}, "O1": {"Vzz_1e21_V_per_m2": 21.8, "asymmetry": 0.56, "isotope": "17O", "quadrupole_coupling_size_MHz": 13.5, "highest_NQR_line_MHz": 3.85}, "O2": {"Vzz_1e21_V_per_m2": -12.9, "asymmetry": 0.74, "isotope": "17O", "quadrupole_coupling_size_MHz": 8.01, "highest_NQR_line_MHz": 2.21}, "O3": {"Vzz_1e21_V_per_m2": 22.3, "asymmetry": 0.51, "isotope": "17O", "quadrupole_coupling_size_MHz": 13.8, "highest_NQR_line_MHz": 3.95}, "O4": {"Vzz_1e21_V_per_m2": -21.2, "asymmetry": 0.89, "isotope": "17O", "quadrupole_coupling_size_MHz": 13.1, "highest_NQR_line_MHz": 3.53}}}, "ground_state": {"method": "r²SCAN+rVV10", "program": "dft", "energy_above_hull_meV_per_atom": 0, "magnetic_order": "none"}, "notes_on_the_results": {"notes": ["By Löwdin's projections, N's p orbital along the axis of Vzz holds 0.98 electrons, and the two across it 1.06 each on average. These counts move charge from anions to cations, so they compare only between sites with like neighbours, and to about 0.03 electron. In our tests an imbalance of under 0.2 electron followed the gradient poorly.", "Where the asymmetry is near 1, Vzz's sign and axis say little."]}, "run_times": {"this_property": ["r²SCAN+rVV10 single point with electric field gradients (30 atoms, 150 k-points): 15 s on 16 vCPUs (Intel Xeon).", "r²SCAN+rVV10 single point (30 atoms, 150 k-points): 23 s on 16 vCPUs (Intel Xeon).", "Together these used 10 vCPU-minutes."]}}